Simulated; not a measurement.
{"formula": "Sc3Co7B2", "space_group": "R-3m", "property": "magnetic ground state among collinear orders", "method": {"name": "r²SCAN", "program": "dft", "known_error": "On metals of V to Ni other than oxides and halides in our tests, it told rightly whether a magnet has a net moment or is an antiferromagnet in 82 of 96, made strong magnets' net moments 14% too large on average, and gave moments to 13 of 22 that have no magnetic order. Its competing phases and elements may have used any of our builds. Put on one zero, their energies agreed within 0.13 meV per atom in nine of ten, but about one magnetic run in fifty ended in another state."}, "notes": ["The moments are spins alone, and a site's is that within a sphere whose radius is about 0.4 of its atom's shortest bond.", "A label such as Sc2 counts that element's sites, in the structure's order.", "r²SCAN puts the magnetic metals Cr, Fe and Co too low in energy beside many of their compounds, so one that has been made can seem unstable, most of all where that element is among its competing phases.", "Plain r²SCAN's moments in the antiferromagnetic metals that we tested were about right where the measured ones are large, but 1 to 2 μB too high where those are about 2 μB or less. Plain r²SCAN also gives moments, small or large, to many metals that have no magnetic order."], "caution": "Some of these results are doubtful; see the notes after them.", "values": {"magnetic_order": "antiferromagnetic", "kind_of_order_is_decided_in_this_method": true, "net_moment_μB_per_formula_unit": 0.0, "site_moments_μB": {"Sc2": [0.3, -0.3], "Co1": [1.79, -1.79], "Co2": [1.2, -1.2]}, "list_of_orders": [{"order": "the ground state's order (spins opposed in none of the Co1–Co2 pairs at 2.42 Å, none of the Co2–Co2 pairs at 2.45 Å and all at 2.89 Å)", "energy_meV_per_magnetic_atom": -18.6}, {"order": "parallel spins (0.9 to 1.8 μB on Co)", "energy_meV_per_magnetic_atom": 0}, {"order": "spins opposed in none of the Co1–Co2 pairs at 2.42 Å, 1/3 of the Co2–Co2 pairs at 2.45 Å and 2/3 at 2.89 Å", "energy_meV_per_magnetic_atom": 13.5}]}, "structure": {"cell": {"a": 4.901, "c": 20.701}, "sites": [["Sc", "3a", 0, 0, 0], ["Sc", "6c", 0, 0, 0.1441], ["Co", "3b", 0, 0, 0.5], ["Co", "18h", 0.1668, 0.8332, 0.2621], ["B", "6c", 0, 0, 0.332]], "relaxed_in": "r²SCAN", "starting_structure": "a calculated one from the Alexandria database"}, "ground_state": {"method": "r²SCAN", "program": "dft", "energy_above_hull_meV_per_atom": 30}, "notes_on_the_results": {"notes": ["By their coarse meshes of k-points, the list's energies can be several meV off.", "Spins are parallel out to 2.45 Å, and opposed in all of the Co2–Co2 pairs at 2.95 Å and in all at 3.83 Å. The spins form (001) layers 2.0 to 2.9 Å apart, three up and three down.", "This is the lowest state found from 19 collinear starts. The list's distances and energies, per Co, are from rougher runs with fewer k-points, on the structure relaxed from parallel spins. With the two compared states relaxed and with the full k-points, this state lies 24 meV per Co below parallel spins. The list leaves out further states, from +21 up."]}}